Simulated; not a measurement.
{"formula": "SrIn2As2", "space_group": "P6_3/mmc", "property": "a calculation that gave no result", "of": "the bulk modulus, at the volume where the RPA's energy is least", "method": {"name": "the RPA on the bulk modulus, starting from the crystal as relaxed in r²SCAN+rVV10", "program": "our DFT code", "in_general": "Exact exchange plus correlation in the random-phase approximation (RPA), on r²SCAN's orbitals (usually PBEsol's with Na), at five volumes, without vibrations. The ground state's method gives the curve's shape. Against measurements listed by Goldzak et al. (2022) and Levämäki et al. (2014), it missed on average by 2% for seven simple insulators, 4% for ten nonmagnetic transition metals and 7% for five soft metals. r²SCAN missed by 3, 8 and 6%. VASP gives the exchange and correlation energies, or our DFT code for a soft metal, and the other repeats them only in a separate check. Our own scripts choose the cells, combine and extrapolate the runs, and fit the curve."}, "notes": ["Its times may leave out other runs that it had begun."], "structure": {"cell": {"a": 4.229, "c": 18.13}, "sites": [["Sr", "2a", 0, 0, 0], ["In", "4f", "1/3", "2/3", 0.1733], ["As", "4f", "1/3", "2/3", 0.6087]], "relaxed_in": "r²SCAN+rVV10", "starting_structure": "a calculated one from the Materials Project"}, "notes_on_the_results": {"notes": ["This crystal is soft and has little or no gap, for which VASP's energies are too unsure here, so it would be run in our DFT code. For this cell, one of its runs could outlast the time that a run is given here."]}, "run_times": {"this_calculation": ["Our DFT code, r²SCAN+rVV10 relaxation in a fixed cell, 7 runs (10 atoms, 432 k-points): from 11 s (1 step) to 20 s (4 steps) on 16 vCPUs, summing to 1.8 min."]}}